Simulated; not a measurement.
{"formula": "Li2NiSn(PO4)2", "space_group": "P2_1/m", "property": "Bader charges", "method": {"name": "r²SCAN+U (U = 2.4 eV on Ni), with Bader's analysis of the density", "program": "our DFT code", "known_error": "In our tests on over 100 crystals, our DFT code's and VASP's mean charges of an element differed by 0.01 e in the median, and by about 0.3 e at most, in perchlorates, where our DFT code's match a calculation with all the electrons."}, "notes": ["Sites are numbered by element in the order of the structure's list, and are given only where an element's atoms differ by 0.05 e or more.", "A Bader charge is not an oxidation state: in a salt it's usually smaller, and in an alloy it also counts how the atoms share the space.", "Our own script averages the atoms' charges, and gives any maximum of the density on a bond between two like atoms of a non-metal or metalloid to those atoms.", "The values leave out spin–orbit coupling.", "The remaining notes are on the crystal's structure and ground state.", "In our tests on oxides of divalent Mn or Ni, the gap in r²SCAN with a U was mostly too narrow, by up to 1.8 eV.", "r²SCAN+U can choose the wrong magnetic order, or give one to a crystal that really has none."], "structure": {"cell": {"a": 4.757, "b": 6.139, "c": 11.427, "beta": 91.71}, "sites": [["Li", "2a", 0, 0, 0], ["Li", "2d", 0.5, 0, 0.5], ["Ni", "2e", 0.0784, 0.25, 0.6988], ["Sn", "2e", 0.4679, 0.25, 0.229], ["P", "2e", 0.6741, 0.25, 0.8596], ["P", "2e", 0.908, 0.25, 0.4248], ["O", "2e", 0.2267, 0.25, 0.4081], ["O", "2e", 0.3567, 0.25, 0.8414], ["O", "2e", 0.769, 0.25, -0.0113], ["O", "2e", 0.8174, 0.25, 0.5528], ["O", "4f", 0.1817, 0.5512, 0.2005], ["O", "4f", 0.2413, 0.548, 0.6333]], "relaxed_in": "r²SCAN+U (U = 2.4 eV on Ni)", "starting_structure": "a calculated one from the Alexandria database"}, "values": {"mean_charges_e": {"Li": 0.91, "Ni": 1.42, "Sn": 1.53, "P": 3.85, "O": -1.56}, "charges_of_unlike_sites_e": {"O1": -1.57, "O2": -1.56, "O3": -1.64, "O4": -1.56, "O5": -1.53, "O6": -1.55}, "mean_basin_volumes_Å3": {"Li": 3.5, "Ni": 9.5, "Sn": 21.8, "P": 2.8, "O": 15.4}}, "ground_state": {"method": "r²SCAN+U", "program": "our DFT code", "energy_above_hull_meV_per_atom": 86, "magnetic_order": "antiferromagnetic"}, "run_times": {"this_property": ["Our DFT code, r²SCAN+U single point with Bader charges (28 atoms, 120 k-points, spin-polarised): 2.0 min on 16 vCPUs (Intel Xeon)."]}}